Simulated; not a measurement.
{"formula": "Cs4CdBi2", "space_group": "R-3m", "property": "band gap under pressure", "method": {"name": "r²SCAN+rVV10, from cells of slightly less and more volume with the shape and atoms relaxed, at 0 K", "program": "dft", "known_error": "In our tests of r²SCAN on nine mostly stiff crystals without moments, the gap's dE/d ln V was on average 1.0 eV from the measured one and its dE/dP 7 meV per GPa, though a soft crystal's error per GPa can be many times that."}, "notes": ["The slopes leave out spin–orbit coupling, which can change them.", "The remaining notes are on the crystal's structure and ground state.", "Without spin–orbit coupling, the gap in r²SCAN+rVV10 of a compound of Pb, Bi or Po can be far wider than the real one, as it is in PbTe and Bi₂Te₃.", "With spin–orbit coupling a gap in r²SCAN+rVV10 is usually too narrow, so it needn't be nearer the real one than the gap without."], "structure": {"cell": {"a": 6.586, "c": 31.517}, "sites": [["Cs", "6c", 0, 0, 0.2078], ["Cs", "6c", 0, 0, 0.3763], ["Cd", "3a", 0, 0, 0], ["Bi", "6c", 0, 0, 0.0865]], "relaxed_in": "r²SCAN+rVV10", "starting_structure": "a calculated one from the Open Quantum Materials Database"}, "values": {"gap_slope_with_pressure_meV_per_GPa": 140, "gap_slope_with_log_volume_eV": -1.45, "least_direct_gap_slope_with_log_volume_eV": -2.1, "hydrostatic_bulk_modulus_GPa": 10.4}, "ground_state": {"method": "r²SCAN+rVV10", "program": "dft", "energy_above_hull_meV_per_atom": 0, "band_gap_eV": 0.7, "band_gap_with_spin_orbit_eV": 0.53, "magnetic_order": "none"}, "notes_on_the_results": {"notes": ["With 2% less and more volume (steps of 0.02 in ln V), and the shape and atoms relaxed, the pressure changes by +0.22 and −0.20 GPa, which is a bulk modulus of 10.4 GPa. Each 1% of volume changes a by 0.38% and c by 0.25%.", "The r²SCAN+rVV10 gap changes by +29 meV when squeezed and by −29 meV when stretched, so dE/d ln V is −1.45 eV and dE/dP is 139.6 meV per GPa.", "The least direct gap changes by +43 meV when squeezed and by −41 meV when stretched, so its dE/d ln V is −2.10 eV and its dE/dP is 202.2 meV per GPa."]}, "run_times": {"this_property": ["r²SCAN+rVV10 relaxation in a fixed cell, 5 runs (7 atoms, 108 k-points): from 6 s (1 step) to 20 s (4 steps) on 16 vCPUs (Intel Xeon), summing to 59 s.", "r²SCAN+rVV10 single point with band energies, 3 runs (7 atoms, 64 k-points, bands at 27 k-points): 21 to 27 s each on 4 vCPUs (Intel Xeon), summing to 70 s.", "Together these used 20 vCPU-minutes."]}}